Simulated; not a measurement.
{"formula": "In2Rh2O7", "space_group": "Fd-3m", "property": "band gap", "method": {"name": "HSE06, without phonons or spin–orbit coupling", "program": "dft", "known_error": "In our one test on a magnet of a 4d or 5d metal HSE06's gap was about 2 eV wider than the measured one, and in 44 magnetic insulators of 3d metals it missed by 0.7 eV on average."}, "notes": ["The least direct gap is taken within one spin.", "HSE06's band edges were sought on its k-mesh, at points where the ground state's bands lie at or near their edges, and where its own levels pointed to a narrower gap. So a place that symmetry doesn't fix is usually taken from those bands, and is only rough.", "HSE06 with spin–orbit coupling isn't set up here for magnets.", "Spin–orbit coupling, which is left out, may change this gap.", "An atomic sphere holds only a third to three quarters of a 4d or 5d ion's spin.", "Coordinates of k are in the reciprocal axes of the conventional cell.", "The remaining notes are on the crystal's structure and ground state.", "Without a U, r²SCAN can turn an insulating oxide or halide with moments into a metal.", "r²SCAN can give a metal moments that are too large, or that the real one lacks, and can choose the wrong order."], "caution": "Some of these results are doubtful; see the notes after them.", "values": {"band_gap_eV": 0.97, "gap_type": "indirect", "valence_top_at": "Γ", "conduction_bottom_at": "near k = (0.67, 0, 0)", "least_direct_gap_eV": 1.14, "least_direct_gap_at": "near k = (0.33, 0, 0)", "band_gap_with_spin_orbit_eV": null, "sizes_of_the_largest_moments_within_atomic_spheres_μB": {"Rh": 0.6}}, "structure": {"origin_choice": 2, "cell": {"a": 9.948}, "sites": [["In", "16c", 0, 0, 0], ["Rh", "16d", 0.5, 0.5, 0.5], ["O", "8a", 0.125, 0.125, 0.125], ["O", "48f", 0.4125, 0.125, 0.125]], "relaxed_in": "r²SCAN", "starting_structure": "a calculated one from the Alexandria database"}, "ground_state": {"method": "r²SCAN", "program": "dft", "energy_above_hull_meV_per_atom": 41, "band_gap_eV": 0.0, "magnetic_order": "ferromagnetic"}, "notes_on_the_results": {"notes": ["Both edges belong to the minority spin.", "HSE06's state is the lower of two that were found with the d or f orbitals filled differently, by 30 meV per atom.", "HSE06 can hold up moments and open a false gap in a compound of a 4d or 5d metal that is really a metal, as many ruthenates and molybdates are.", "The structure was relaxed as a metal's, since r²SCAN leaves it no gap.", "The remaining notes are on the crystal's structure and ground state.", "The Rh ions lie on a symmetry axis and, by a rough count from the net moment, may have their d level partly filled. Uniform strains that split it led to no clearly lower state, but no run started from a Jahn–Teller distortion that alternates from ion to ion. So r²SCAN could have missed a gap that needs such a distortion, or an order of the orbitals or charges.", "The ground state leaves out spin–orbit coupling, which is strong on Rh, and can change or remove the moments, and with them the order and any gap."]}, "run_times": {"this_property": ["HSE06 single point with band energies (22 atoms, 4×4×4 k-mesh, bands at 3 k-points, spin-polarised): 2.1 min on 16 vCPUs (AMD EPYC).", "PBEsol+U single point (22 atoms, 2×2×2 k-mesh, spin-polarised): 7 s on 4 vCPUs (AMD EPYC).", "PBEsol+U search for the lowest filling of the orbitals (22 atoms, 2×2×2 k-mesh, spin-polarised, light settings): 3.8 min on 4 vCPUs (AMD EPYC).", "PBEsol+U single point, 3 runs (22 atoms, 2×2×2 k-mesh, spin-polarised): 11 to 12 s each on 4 vCPUs (AMD EPYC), summing to 35 s.", "HSE06 single point with band energies, 2 runs (22 atoms, 4×4×4 k-mesh, spin-polarised): 98 s (bands at 3 k-points) and 1.9 min (bands at 14 k-points) on 16 vCPUs (AMD EPYC).", "Together these used 1.8 vCPU-hours."]}}